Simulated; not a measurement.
{"formula": "Na2PbUBr8", "space_group": "P2/m", "property": "relaxed structure and formation energy", "method": {"name": "r²SCAN+U (U = 1 eV on uranium)", "program": "dft", "known_error": "On oxides and halides of Ce and uranium in our tests, it missed measured formation enthalpies by 0.04 eV per atom on average."}, "notes": ["A learned potential took the relaxation's first steps, and DFT finished it. No distortion of lower symmetry was looked for, except any that an order of spins or orbitals brings, so the crystal may be unstable against one.", "The values with spin–orbit coupling rest on a further run, with no atom moved and the spins started along c. All the others leave it out. Without spin–orbit coupling, the formation energy of a compound of Pb or Bi is probably too low.", "The hull is built from a list of measured and predicted phases of these elements, in the same method. Most of those were relaxed by a learned potential and then loosely by DFT, which in a few left the potential's cell as it was.", "The energies of the metals with a U, and of O₂, F₂ and Cl₂, each have a shift that is fitted to measured formation enthalpies.", "A label such as Br1 counts that element's sites, in the structure's order.", "Our list of phases has no other structure of this formula, so none was compared.", "The moments on uranium are the spins alone, without the orbital moment, which opposes the spin and is usually as large or larger. The real moments on uranium, and their order, may be quite different, or they may vanish.", "Uranium has no stable isotope, so this crystal is radioactive.", "The formation energy isn't corrected for spin–orbit coupling.", "In our tests on UO₂, CeO₂ and CeF₃, the gap in r²SCAN+U was about 1 to 3 eV too narrow (against the measured gaps in Chen and Kaltsoyannis, J. Phys. Chem. C 126, 11426, 2022; Lukens et al., Chemical Science, 2023; and Itoh et al., Journal of Luminescence, 2009).", "r²SCAN+U can choose the wrong magnetic order, or give one to a crystal that really has none."], "caution": "Some of these results are doubtful; see the notes after them.", "values": {"formation_energy_eV_per_atom": -1.516, "energy_above_hull_meV_per_atom": 37, "band_gap_eV": 1.2, "gap_is_direct": false, "least_direct_gap_eV": 1.23, "density_g_per_cm3": 4.49, "volume_Å3_per_atom": 34.86, "magnetic_order": "ferromagnetic", "kind_of_order_is_decided_in_this_method": false, "net_moment_μB_per_formula_unit": 2.0, "band_gap_with_spin_orbit_eV": 1.23, "dimensions_of_bonding": 3, "is_polar": false, "nearest_neighbours_Å": {"U–Br": 2.78, "Na–Br": 2.85, "Pb–Br": 2.92}, "neighbours": {"Na": "6 Br (2 at 2.85, 2 at 3.07 and 2 at 3.08 Å) [NaBr₆ octahedron, angles 82 to 98°]", "Pb": "6 Br (2 at 2.92 and 4 at 3.10 Å) [PbBr₆ octahedron, angles 77 to 103°]", "U": "6 Br (2 at 2.78 and 4 at 2.81 Å) [UBr₆ octahedron]", "Br1": "2 Na at 2.85 Å and 1 Pb at 2.92 Å", "Br2": "1 U at 2.78 Å and 2 Na at 3.07 Å", "Br3": "1 U at 2.81 Å, 1 Na at 3.08 Å and 1 Pb at 3.10 Å"}, "lowest_mixture_of_other_formulas": [{"formula": "Na2UBr6", "space_group": "P-31m", "share_of_atoms": 0.75, "formation_energy_eV_per_atom": -1.713, "structure_is_by_analogy": true}, {"formula": "PbBr2", "space_group": "C2/c", "share_of_atoms": 0.25, "formation_energy_eV_per_atom": -1.07, "structure_is_from": "our own calculations"}], "energy_above_that_mixture_meV_per_atom": 37}, "structure": {"cell": {"a": 6.685, "b": 8.913, "c": 7.027, "beta": 92.45}, "sites": [["Na", "2i", 0, 0.2393, 0], ["Pb", "1g", 0.5, 0, 0.5], ["U", "1h", 0.5, 0.5, 0.5], ["Br", "2m", 0.2337, 0, 0.1594], ["Br", "2n", 0.2448, 0.5, 0.1765], ["Br", "4o", 0.2685, 0.2718, 0.6561]], "relaxed_in": "r²SCAN+U (U = 1 eV on uranium)", "before_relaxation": {"source": "a calculated one from the Alexandria database", "space_group": "P2/m", "cell": {"a": 6.859, "b": 8.956, "c": 7.159, "beta": 93.7}, "sites": [["Na", "2i", 0, 0.2398, 0], ["Pb", "1g", 0.5, 0, 0.5], ["U", "1h", 0.5, 0.5, 0.5], ["Br", "2m", 0.229, 0, 0.1642], ["Br", "2n", 0.2406, 0.5, 0.1838], ["Br", "4o", 0.2803, 0.274, 0.658]]}}, "notes_on_the_results": {"notes": ["Another state ties with parallel spins, which are shown by convention.", "The lowest orders that were compared lie within 1 meV per magnetic atom of each other, so in this method the crystal would order only below about 10 K, if at all, unless other pairs of spins couple more strongly.", "Through its 6 Br, Na shares edges with 2 Na, and corners with 4 Pb and 4 U. Through its 6 Br, Pb shares edges with 2 U, and corners with 8 Na. Through its 6 Br, U shares edges with 2 Pb, and corners with 8 Na.", "The formation energy is relative to bcc Na, fcc Pb, uranium's fitted energy and solid Br₂.", "The Na₂UBr₆ in the mixture lies 10 meV per atom below a measured form, which is in space group P-3m1 (COD 1529663).", "The PbBr₂ in the mixture lies 8 meV per atom below a measured form, which is in space group Pnma (COD 9009196).", "The magnetic order is undecided, since the lowest states are too close to rank with confidence.", "An order of the f orbitals strains the crystal by up to 0.2% and shifts atoms by up to 0.02 Å, which is averaged out in the structure that is given.", "Occupations of the f shells' natural orbitals, out of 1 for each spin, with U = 1 eV on uranium: U, majority 1.00 × 2, 0.16, 0.15, 0.07, 0.04 × 2 and minority 0.09 × 2, 0.08, 0.04, 0.03, 0.02, 0.00. These 5f orbitals are found without spin–orbit coupling, which would mix them, so the real states are combinations of them.", "The electrons with a U may settle in several states, and this is the lowest that a search found in this cell. The orbitals with a U have less symmetry than the starting structure, and the atoms were free to follow.", "The band gap is indirect, from the zone-boundary point k = (0.5, 0.5, 0) to the zone-boundary point k = (0, 0, 0.5). Both edges of the gap belong to the majority spin. The least direct gap within one spin lies at the zone-boundary point k = (0.5, 0.5, 0). Here k is in the reciprocal axes of the conventional cell."]}, "run_times": {"relaxation_and_ground_state": ["The learned potential PET-OMat, first guess at the structure, which DFT may not use (12 atoms): 11 s on 4 vCPUs (AMD EPYC).", "r²SCAN+U single point, 13 runs (12 atoms): from 18 s (18 k-points, spin-polarised, light settings) to 2.9 min (24 k-points, spin-polarised) on 4 vCPUs, summing to 16 min.", "r²SCAN+U single point, 7 runs (24 atoms, spin-polarised, light settings): from 20 s (9 k-points) to 45 s (12 k-points) on 16 vCPUs, summing to 3.5 min.", "r²SCAN+U search for the lowest filling of the orbitals, 3 runs (12 atoms, 8 k-points, spin-polarised, light settings): 57 s to 2.8 min each on 4 vCPUs (Intel Xeon), summing to 5.8 min.", "r²SCAN+U relaxation, 6 runs (spin-polarised): from 68 s (12 atoms, 24 k-points, 2 steps) to 6.0 min (12 atoms, 24 k-points, 15 steps) on 16 vCPUs, summing to 21 min.", "r²SCAN+U single point with band energies, 3 runs (12 atoms, spin-polarised): from 23 s (18 k-points, bands at 14 k-points) to 2.2 min (108 k-points, bands at 114 k-points) on 16 vCPUs (Intel Xeon), summing to 4.3 min.", "r²SCAN+U+SOC single point with band energies (12 atoms, 18 k-points, bands at 14 k-points): 1.8 min on 16 vCPUs (Intel Xeon).", "Together these used 9.7 vCPU-hours."]}}